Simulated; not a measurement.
{"formula": "Tl2AlF5", "space_group": "Cmcm", "property": "elastic stiffness", "method": {"name": "r²SCAN, from the stresses under small strains with the atoms relaxed, at 0 K", "program": "dft", "known_error": "In our tests of r²SCAN on semiconductors and insulators without moments, the bulk modulus was typically 6% from the measured one (167 crystals), and the shear modulus 4%, mostly too high (57)."}, "notes": ["The values leave out spin–orbit coupling.", "The remaining notes are on the crystal's structure and ground state.", "Without spin–orbit coupling, the gap in r²SCAN of a halide of Tl or Pb is typically about 10% too narrow.", "With spin–orbit coupling a gap in r²SCAN is usually too narrow, so it needn't be nearer the real one than the gap without."], "caution": "Some of these results are doubtful; see the notes after them.", "structure": {"cell": {"a": 8.831, "b": 8.831, "c": 7.456}, "sites": [["Tl", "8g", 0.2494, 0.252, 0.25], ["Al", "4a", 0, 0, 0], ["F", "4c", 0, 0.0042, 0.25], ["F", "8e", 0.203, 0, 0], ["F", "8f", 0, 0.203, 0.5048]], "relaxed_in": "r²SCAN", "starting_structure": "a measured one from the Crystallography Open Database"}, "values": {"bulk_modulus_GPa": null, "shear_modulus_GPa": null, "young_modulus_GPa": null, "poisson_ratio": null, "elastically_stable": null, "elastic_constants_GPa": null, "density_g_per_cm3": 6.06}, "ground_state": {"method": "r²SCAN", "program": "dft", "energy_above_hull_meV_per_atom": 12, "magnetic_order": "none"}, "notes_on_the_results": {"notes": ["A strain of about 1% moves atoms by up to 0.17 Å, too far for the stresses to be taken as linear in it, so there are no reliable elastic constants. The crystal is very soft along that motion, or unstable. Atoms of the site F1, counting that element's sites in the structure's order, move furthest, one of them roughly along [110], under the strain ε₃ = −1%, ε₆ = +1.5% (x along a and y in the plane of a and b).", "A linear fit to the stresses all the same gives, in GPa, C₁₁ = 37.0, C₁₂ = 23.1, C₁₃ = 28.0, C₂₂ = 39.3, C₂₃ = 27.0, C₃₃ = 87.9, C₄₄ = 14.2, C₅₅ = 14.2, C₆₆ = 15.2 (atoms relaxed under strains of about 1%, x along a and y in the plane of a and b). Hill's mean of those gives a bulk modulus of 33.0 GPa and a shear modulus of 13.6 GPa. These numbers may be far off, and don't count as results.", "The remaining notes are on the crystal's structure and ground state.", "The crystal's relaxation moved far from the starting structure.", "Its volume ends 6% smaller and its cell's b ends 12% shorter than in the measured structure from which it began, which is beyond the usual error.", "The crystal's structure is within 0.1 Å of space group P4/mmm."]}, "run_times": {"this_property": ["r²SCAN relaxation in a fixed cell for the elastic constants, 6 runs (16 atoms, 72 k-points): from 11 s (3 steps) to 28 s (6 steps) on 16 vCPUs (AMD EPYC), summing to 1.8 min."]}}